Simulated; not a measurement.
{"formula": "As2S5", "space_group": "Fdd2", "property": "band gap", "method": {"name": "HSE06, without phonons or spin–orbit coupling, but for the values that name the coupling", "program": "dft", "known_error": "In our tests on 150 semiconductors to which it gave 1 to 4 eV, HSE06 missed the measured gap by 0.3 eV on average, and was up to about 1 eV too narrow in ionic ones."}, "notes": ["HSE06's band edges were sought on its k-mesh, at points where the ground state's bands lie at or near their edges, and where its own levels pointed to a narrower gap. So a place that symmetry doesn't fix is usually taken from those bands, and is only rough.", "Coordinates of k are in the reciprocal axes of the conventional cell."], "values": {"band_gap_eV": 2.98, "gap_type": "indirect", "valence_top_at": "zone-boundary point k = (0.5, 0.5, 0.5)", "conduction_bottom_at": "near k = (1, 1, 0.22)", "least_direct_gap_eV": 3.1, "least_direct_gap_at": "near k = (0, 0, 0.67)", "band_gap_with_spin_orbit_eV": 2.98}, "measured": ["Measured on As2S5 (amorphous): optical gap 2.2 eV (optical absorption edge)."], "structure": {"cell": {"a": 10.821, "b": 22.809, "c": 6.246}, "sites": [["As", "16b", 0.0808, 0.0623, 0], ["S", "8a", 0, 0, 0.2463], ["S", "16b", 0.0248, 0.1499, 0.1474], ["S", "16b", 0.0818, 0.4423, 0.2498]], "relaxed_in": "r²SCAN+rVV10", "starting_structure": "a calculated one from the Open Quantum Materials Database"}, "ground_state": {"method": "r²SCAN+rVV10", "program": "dft", "energy_above_hull_meV_per_atom": 65, "band_gap_eV": 2.29, "magnetic_order": "none"}, "notes_on_the_results": {"notes": ["Spin–orbit coupling doesn't change the gap in r²SCAN on this structure, and so is taken not to change HSE06's."]}, "run_times": {"this_property": ["HSE06 single point with band energies (14 atoms, 30 k-points, bands at 4 k-points): 98 s on 16 vCPUs (AMD EPYC).", "r²SCAN single point, 2 runs (14 atoms): 7 s (30 k-points) and 28 s (96 k-points) on 4 vCPUs (AMD EPYC).", "r²SCAN single point with band energies (14 atoms, 30 k-points, bands at 43 k-points): 20 s on 16 vCPUs (AMD EPYC).", "r²SCAN single point with band energies (14 atoms, 30 k-points, bands at 33 k-points): 39 s on 4 vCPUs (AMD EPYC).", "r²SCAN+SOC single point with band energies (14 atoms, 30 k-points, with a search for the band edges): 3.7 min on 16 vCPUs (AMD EPYC).", "Together these used 95 vCPU-minutes.", "Of these, the runs added for a study of the band edges with spin–orbit coupling used 69 vCPU-minutes."]}}